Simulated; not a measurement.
{"formula": "KY3F10", "space_group": "Fm-3m", "property": "point defect", "of": {"defect": "interstitial F"}, "method": {"name": "DD-RSH-CAM supercell at one k-point, with the atoms held where r²SCAN left them after a search in PBEsol, and corrected for its size", "program": "VASP 6.6.1, with our DFT code for the band gap and the permittivities, and pydefect 0.10.1 for the correction"}, "notes": ["Charges from +1 to −1 were calculated, in a supercell of 112 atoms whose images lie 11.5 Å apart. There, at one mean-value k-point, away from Γ, VASP relaxed eleven defect structures with PBEsol, and then, with r²SCAN, the best at each charge that the defect held. A relaxation stops, often at its first step in the second functional, once it is predicted to gain under 4 meV more in the first or 8 meV in the second, and that gain is counted. One that runs out of steps may have up to 50 meV left. The size correction (after Kumagai and Oba) uses a static permittivity of 9.4.", "Each charge's spin was chosen at a k-point that splits degenerate levels, and in PBEsol unless another came close there, so a higher one may be the true one. Only its likeliest places were calculated, so a lower one may have been missed. Only the nearest neighbours are listed, so longer bonds may be left out.", "The remaining notes are on the crystal's structure and ground state.", "The gap of a halide in r²SCAN is typically 25 to 35% too narrow, by our tests."], "caution": "Some of these results are doubtful; see the notes after them.", "values": {"host_band_gap_eV": 12.86, "stable_charges": [1, 0, -1], "transition_levels": [{"charges": "+1/0", "above_valence_band_eV": 2.78, "below_conduction_band_eV": 10.08}, {"charges": "0/-1", "above_valence_band_eV": 4.02, "below_conduction_band_eV": 8.85}]}, "structure": {"cell": {"a": 11.54}, "sites": [["K", "8c", 0.25, 0.25, 0.25], ["Y", "24e", 0.2599, 0, 0], ["F", "32f", 0.3879, 0.3879, 0.3879], ["F", "48h", 0, 0.1659, 0.1659]], "relaxed_in": "r²SCAN", "starting_structure": "a measured one from the Crystallography Open Database"}, "ground_state": {"method": "r²SCAN", "program": "our DFT code", "energy_above_hull_meV_per_atom": 0, "magnetic_order": "none"}, "notes_on_the_results": {"notes": ["VASP then ran DD-RSH-CAM on three of the defect's structures and on the perfect cell, with the atoms held. Those are the states that were stable in r²SCAN or might become so, and the hybrid hasn't tested any other charge. The valence-band top is the perfect cell's highest level, moved by r²SCAN's step from its k-point to the true top, and the gap of 12.9 eV is DD-RSH-CAM's by our DFT code. DD-RSH-CAM's share of exact exchange falls from 100% at short range to 43% at long range, which is the inverse of the crystal's electronic permittivity, and is half way between at 0.3 Å.", "As the Fermi level rises through the gap, the defect's charge goes from +1 to 0, then −1. (+1/0) lies 2.78 eV above the valence-band top and 10.08 eV below the conduction-band bottom. (0/−1) lies 4.02 eV above the valence-band top and 8.85 eV below the conduction-band bottom.", "Counting from the valence-band top, the study from r²SCAN's energies, in HSE06's gap of 9.2 eV, has (+1/0) at 1.11 eV; (0/−1) at 1.73 eV. That puts (+1/0) 8.06 eV and (0/−1) 7.43 eV below HSE06's conduction-band bottom.", "At a charge of −1, it has 12 F at 2.78 to 2.88 Å and 6 Y at 2.82 to 2.97 Å. At a charge of 0, with one unpaired electron and 94% of the atoms' spin on two F, it has 5 F at 2.14 to 2.58 Å and 2 Y at 2.55 Å. At a charge of +1, with two unpaired electrons and 87% of the atoms' spin on three F, it has 5 F at 2.23 to 2.60 Å and 2 Y at 2.38 to 2.60 Å.", "At a charge of +1, DD-RSH-CAM leaves a force of 1.9 eV/Å, net of any in the perfect cell, on an atom, so that state might gain up to some tenths of an eV by relaxing.", "In the study in r²SCAN, the last hole at a charge of +1 is bound hardly more deeply, if at all, than one that traps itself in the perfect crystal, which gains 1.94 eV with its self-interaction avoided. So it may belong or pass to the host, and that charge may not be stable. In our tests on seven alkali halides, DD-RSH-CAM's gap was within 0.45 eV of the measured one in five, and 0.8 and 1.3 eV too wide in the two fluorides. So this gap may be too wide, and levels may lie nearer one edge or both than is given."], "on_the_method": {"known_error": "This sort of defect wasn't checked systematically, but donors' levels deeper than 0.1 eV were 0.4 eV from measured ones on average, and anion vacancies' 0.2 eV."}}, "run_times": {"this_property": ["Our DFT code, r²SCAN DFPT permittivity and Born charges with their ground state (28 atoms, 3×3×3 k-mesh, further k-points of its own for the field's response): 13 s on 16 vCPUs (AMD EPYC).", "Our DFT code, RPA@r²SCAN dielectric matrix at one q-point with its ground state (28 atoms, 1 k-point, 1,603 empty bands, 150 eV screening cutoff): 23 s on 16 vCPUs (AMD EPYC).", "Our DFT code, DD-RSH-CAM single point (28 atoms, 16 k-points): 49 s on 16 vCPUs (Intel Xeon).", "Our DFT code, r²SCAN single point (28 atoms, 3×3×3 k-mesh): 7 s on 4 vCPUs (AMD EPYC).", "Our DFT code, HSE06 single point (28 atoms, 16 k-points): 31 s on 16 vCPUs (AMD EPYC).", "Our DFT code, r²SCAN single point with band energies (28 atoms, 4×4×4 k-mesh, bands at 4 k-points): 10 s on 4 vCPUs (AMD EPYC).", "Our DFT code, r²SCAN DFPT Γ-point phonons, permittivity and Born charges with their ground state (28 atoms, 3×3×3 k-mesh, further k-points of its own for the field's response): 38 s on 16 vCPUs (AMD EPYC).", "pydefect, finite-size charge corrections, 13 runs: 2 to 4 s each on 4 vCPUs, summing to 35 s.", "Its runs, timed or not, include those on the perfect crystal, and the semilocal search for the defect's structures."]}}